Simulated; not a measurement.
{"formula": "Ga23O27N5", "space_group": "P1", "property": "refractive index and optical absorption", "method": {"name": "r²SCAN by independent particles, moved to HSE06's gap, without excitons, local fields, phonons or spin–orbit coupling", "program": "dft", "known_error": "In our tests on 54 crystals with direct gaps over 1.2 eV, it missed the refractive index measured below the gap by 3% on average, while Abbe numbers were about a quarter too high, and absorption near the edge was often only half the measured."}, "notes": ["The onsets share the error of HSE06's gap. In our tests on 31 oxides and halides of Zn, Cd, Ga, In, Ge, Sn or Sb, HSE06's gap was nearly always narrower than the measured one, by 0.55 eV on average.", "The remaining notes are on the crystal's structure and ground state.", "The gap in r²SCAN is typically 20 to 30% too narrow, by our tests."], "values": {"refractive_index_at_long_wavelengths": 1.98, "electronic_permittivity": 3.9, "refractive_index_at_589_nm": 2.02, "refractive_index_at_589_nm_by_polarisation": {"at 32° from b": 2.01, "at 57° from c": 2.02, "at 50° from a": 2.02}, "birefringence_at_long_wavelengths": 0.02, "birefringence_at_589_nm": 0.016, "abbe_number": null, "onset_of_direct_absorption_at_1_per_μm_eV": 3.39, "onset_above_band_gap_eV": 1.02, "onset_of_direct_absorption_at_10_per_μm_eV": 5.27, "direct_absorption_at_589_nm_per_μm": 0, "efficiency_of_an_ideal_solar_cell_0.5_μm_thick_by_direct_absorption_percent": 3.7}, "structure": {"cell": {"a": 5.839, "b": 5.844, "c": 19.328, "alpha": 81.85, "beta": 82.25, "gamma": 60.54}, "sites": [["Ga", "1a", 0, 0, 0], ["Ga", "1a", -0.0018, 0.4653, 0.0952], ["Ga", "1a", 0.0207, 0.4673, 0.5949], ["Ga", "1a", 0.0227, 0.9689, 0.5958], ["Ga", "1a", 0.1503, 0.1083, 0.7293], ["Ga", "1a", 0.2293, 0.1891, 0.445], ["Ga", "1a", 0.2593, 0.7222, 0.3456], ["Ga", "1a", 0.2604, 0.7155, 0.8485], ["Ga", "1a", 0.2692, 0.2385, 0.2572], ["Ga", "1a", 0.3805, 0.3048, 0.9654], ["Ga", "1a", 0.4899, 0.4445, 0.6968], ["Ga", "1a", 0.496, 0.4615, 0.0919], ["Ga", "1a", 0.4978, 0.9711, 0.0945], ["Ga", "1a", 0.5055, 0.9758, 0.597], ["Ga", "1a", 0.5192, 0.5084, 0.5071], ["Ga", "1a", 0.6283, 0.5954, 0.2251], ["Ga", "1a", 0.7354, 0.6796, 0.9376], ["Ga", "1a", 0.7533, 0.7159, 0.3429], ["Ga", "1a", 0.7587, 0.2227, 0.3461], ["Ga", "1a", 0.7598, 0.2131, 0.8466], ["Ga", "1a", 0.7837, 0.7469, 0.7548], ["Ga", "1a", 0.8919, 0.8405, 0.4742], ["Ga", "1a", 0.9719, 0.9363, 0.1892], ["O", "1a", 0.0603, 0.0178, 0.9047], ["O", "1a", 0.0597, 0.0239, 0.4084], ["O", "1a", 0.0611, 0.5563, 0.4058], ["O", "1a", 0.0905, 0.5324, 0.9136], ["O", "1a", 0.177, 0.6444, 0.0408], ["O", "1a", 0.1775, 0.1596, 0.0371], ["O", "1a", 0.302, 0.2826, 0.1547], ["O", "1a", 0.3171, 0.8058, 0.6611], ["O", "1a", 0.3219, 0.2774, 0.6625], ["O", "1a", 0.3357, 0.7665, 0.1555], ["O", "1a", 0.433, 0.8931, 0.7851], ["O", "1a", 0.4425, 0.4082, 0.2872], ["O", "1a", 0.4534, 0.4118, 0.7918], ["O", "1a", 0.5636, 0.5141, 0.9089], ["O", "1a", 0.5663, 0.5275, 0.4076], ["O", "1a", 0.583, 0.029, 0.9075], ["O", "1a", 0.5999, 0.0204, 0.4077], ["O", "1a", 0.6815, 0.6494, 0.0408], ["O", "1a", 0.6992, 0.6696, 0.5361], ["O", "1a", 0.7006, 0.1434, 0.537], ["O", "1a", 0.7992, 0.3005, 0.157], ["O", "1a", 0.8039, 0.7701, 0.1566], ["O", "1a", 0.8164, 0.7921, 0.6542], ["O", "1a", 0.848, 0.2752, 0.6586], ["O", "1a", 0.9337, 0.3931, 0.7836], ["O", "1a", 0.9391, 0.9038, 0.2881], ["O", "1a", 0.9578, 0.9129, 0.7849], ["N", "1a", 0.1641, 0.6742, 0.5386], ["N", "1a", 0.1979, 0.1568, 0.5427], ["N", "1a", 0.4472, 0.8796, 0.2871], ["N", "1a", 0.6424, 0.1693, 0.0359], ["N", "1a", 0.9123, 0.4132, 0.2873]], "relaxed_in": "r²SCAN", "starting_structure": "a calculated one from the Alexandria database"}, "ground_state": {"method": "r²SCAN", "program": "dft", "energy_above_hull_meV_per_atom": 68, "magnetic_order": "none"}, "notes_on_the_results": {"notes": ["Every transition is moved up by 0.91 eV, which makes the least direct gap 2.37 eV, as in HSE06. That is also its band gap.", "The transition across r²SCAN's least direct gap, at Γ, is weak: its Kane energy 2|p|²/m is 0.12 eV, as a mean over polarisations. The first transition at that point whose mean Kane energy is 1 eV or more lies 2.52 eV higher.", "Direct absorption that is under 1 per μm, but can still matter in a thick piece, begins at the least direct gap of 2.37 eV.", "Some polarisation reaches 1 per μm at 3.18 eV, and at 3.65 eV all of them do, a spread of 0.46 eV. The first polarisation lies at 30° from b and the last at 28° from c, 78° apart.", "The mean index rises by 0.0345 from 656 to 486 nm, for an Abbe number of 29.5, which doesn't count, since the crystal absorbs at or near those wavelengths.", "Sunlight (AM1.5G) offers 7.9 mA/cm² above the band gap of 2.37 eV, of which a film 500 nm thick on a mirror, with no reflection at its front, absorbs 2.0. With only the radiative loss of a perfect absorber with that gap, a film's efficiency would be 3.7%."]}, "run_times": {"this_property": ["HSE06 single point with band energies (55 atoms, 24 k-points, bands at 2 k-points): 3.4 min on 32 vCPUs (Intel Xeon).", "r²SCAN single point with independent-particle optics (55 atoms, 40 k-points, 20-point k-mesh for the optics, 379 bands, k·p interpolation between the k-points): 2.1 min on 16 vCPUs (Intel Xeon).", "r²SCAN single point with independent-particle optics (55 atoms, 40 k-points, 1 k-point for the optics, 66 empty bands): 1.9 min on 16 vCPUs (Intel Xeon).", "Together these used 2.9 vCPU-hours."]}}